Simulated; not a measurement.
{"formula": "Hf4ZrCu", "space_group": "P4/mmm", "property": "orbital make-up of the electronic states", "method": {"name": "r²SCAN, with Löwdin's projections of the states", "program": "our DFT code", "known_error": "In our tests on 61 crystals, our DFT code and VASP agreed within 0.05 eV on a centre and 1 point on a share nine times in ten, but another choice of orbitals often changes a share by 10 to 60% of itself, and typically moves a centre by 0.1 eV, or by 0.3 for an early metal's d and 0.7 for a metal's p."}, "notes": ["Our DFT code projects the states on free atoms' orbitals, made orthogonal by Löwdin's method, and our own script averages over energy, so counts and shares are approximate.", "A shell's centre is the mean energy of the middle 80% of its filled states, over all its element's atoms, and its marks are the means around their 10% and 90% points. Its count includes its share of the bonds, so a formally empty shell has one too.", "Energies are from the Fermi level, and states are counted down to −12 eV, or −17 for Hf 5d and Zr 4d. A shell may have gaps between its marks, so its centre is a mean and needn't be a level. Weight in a distant band can pull a mark far out, and the centre too.", "Densities of states are of both spins, and are converged to about 5%, except beside narrow peaks and in dips. Those at the Fermi level are averaged over about 0.1 eV, so beside a steep edge they take in its tail.", "The rest of the states lies in shells that aren't named, such as most elements' outer s, or in no orbital, as between the atoms. Most metals' empty p shells aren't projected on, so their neighbours' counts and shares take in part of that weight.", "These states are calculated without spin–orbit coupling, which would split Hf 5d."], "values": {"filled_shells": {"Hf 5d": {"electrons_per_atom": 3.1, "centre_eV": -1.72, "lower_mark_eV": -3.9, "upper_mark_eV": -0.4}, "Zr 4d": {"electrons_per_atom": 3.1, "centre_eV": -1.38, "lower_mark_eV": -3.0, "upper_mark_eV": -0.3}, "Cu 3d": {"electrons_per_atom": 9.6, "centre_eV": -3.6, "lower_mark_eV": -4.2, "upper_mark_eV": -2.6}}, "states_at_the_fermi_level_per_eV_per_atom": 0.95, "mean_states_per_eV_per_atom_in_ranges_from_the_fermi_level": {"−1.5 to 0 eV": 1.02, "−0.3 to 0 eV": 0.78, "0 to 0.3 eV": 1.17, "0 to 1.5 eV": 0.94}, "shares_at_the_fermi_level_percent": {"Hf 5d": 52, "Zr 4d": 24, "Cu 3d": 2, "the rest": 22}, "states_at_the_fermi_level_per_eV_per_atom_of_its_element": {"Hf 5d": 0.75, "Zr 4d": 1.39, "Cu 3d": 0.088}}, "structure": {"cell": {"a": 3.151, "c": 12.472}, "sites": [["Hf", "2g", 0, 0, 0.3607], ["Hf", "2h", 0.5, 0.5, 0.189], ["Zr", "1a", 0, 0, 0], ["Cu", "1d", 0.5, 0.5, 0.5]], "relaxed_in": "r²SCAN", "starting_structure": "a calculated one from the Alexandria database"}, "ground_state": {"method": "r²SCAN", "program": "our DFT code", "energy_above_hull_meV_per_atom": 51, "magnetic_order": "none"}, "notes_on_the_results": {"notes": ["Within 1.5 eV of the Fermi level the density of states, per eV and atom and averaged over about 0.1 eV, is highest (1.29) at −0.95 eV. Within 1.5 eV of the Fermi level it is lowest (0.69) at +1.45 eV."]}, "run_times": {"this_property": ["Our DFT code, r²SCAN single point with density of states (6 atoms, 363 k-points, 2,646-point k-mesh for the density of states): 60 s on 4 vCPUs (AMD EPYC)."]}}